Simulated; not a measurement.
{"formula": "Li4Sc3PuS8", "space_group": "R-3m", "property": "relaxed structure and formation energy", "method": {"name": "r²SCAN", "program": "dft", "known_error": "On compounds of Pa to Cm in our tests, with or without rVV10, it missed over 50 measured formation enthalpies by 0.07 to 0.08 eV per atom and 147 volumes by 2.2% on average."}, "notes": ["A learned potential took the relaxation's first steps, and DFT finished it. No distortion of lower symmetry was looked for, except any that an order of spins or orbitals brings, so the crystal may be unstable against one.", "The values with spin–orbit coupling rest on a further run, with no atom moved and the spins started along c. All the others leave it out. With Pa to Cm we haven't tested the coupling's effect on the formation energy against measurement, and it can differ much between functionals and between programs.", "The hull is built from a list of measured and predicted phases of these elements, in the same method. Most of those were relaxed by a learned potential and then loosely by DFT, which in a few left the potential's cell as it was.", "In our tests the cohesive energies of 22 transition metals missed by 0.4 eV per atom on average, and a compound carries its elements' errors in proportion.", "In our tests the cohesive energies of Th to Cm missed by up to 1 eV per atom.", "The density takes Pu's mass number as 244.", "A label such as Li1 counts that element's sites, in the structure's order.", "The formation energy is relative to bcc Li, hcp Sc (ferromagnetic in r²SCAN, unlike the real metal; the moments lower that metal by about 40 meV per Sc atom), distorted δ-Pu (not its usual form, antiferromagnetic in r²SCAN, unlike the real metal) and orthorhombic S₈.", "Our list of phases has no other structure of this formula, so none was compared.", "A partly filled 5f shell has several states in r²SCAN, and a calculation can end in one that is up to 0.1 eV per atom above the lowest, with another gap and another ranking of the magnetic orders.", "The moments on plutonium are the spins alone, without the orbital moment, which opposes the spin and is usually as large or larger. The real moments on plutonium, and their order, may be quite different, or they may vanish. With five 5f electrons plutonium's real moment is about 1 μB at most, and with six it is zero, so a larger spin here doesn't mean a larger real moment.", "Plutonium has no stable isotope, so this crystal is radioactive.", "Whether the band gap is direct is left open, since the calculated cell is nearly 4 copies of a smaller one, whose bands it folds together. r²SCAN puts the filled 5f levels of plutonium too high and the empty ones too low, so the real gap may be much wider than r²SCAN's.", "With spin–orbit coupling a gap in r²SCAN is usually too narrow, so it needn't be nearer the real one than the gap without.", "r²SCAN can choose the wrong magnetic order, or give one to a crystal that really has none."], "caution": "Some of these results are doubtful; see the notes after them.", "structure": {"cell": {"a": 7.553, "c": 18.286}, "sites": [["Li", "3a", 0, 0, 0], ["Li", "9e", 0.5, 0, 0], ["Sc", "9d", 0.5, 0, 0.5], ["Pu", "3b", 0, 0, 0.5], ["S", "6c", 0, 0, 0.2461], ["S", "18h", 0.1588, 0.8412, 0.0853]], "relaxed_in": "r²SCAN", "before_relaxation": {"source": "a calculated one from the Alexandria database", "space_group": "R-3m", "cell": {"a": 7.528, "c": 18.299}, "sites": [["Li", "3a", 0, 0, 0], ["Li", "9e", 0.5, 0, 0], ["Sc", "9d", 0.5, 0, 0.5], ["Pu", "3b", 0, 0, 0.5], ["S", "6c", 0, 0, 0.2466], ["S", "18h", 0.1603, 0.8397, 0.0851]]}}, "values": {"formation_energy_eV_per_atom": -1.976, "energy_above_hull_meV_per_atom": 21, "cohesive_energy_eV_per_atom": 4.81, "band_gap_eV": 0.64, "density_g_per_cm3": 3.66, "volume_Å3_per_atom": 18.82, "magnetic_order": "ferromagnetic", "kind_of_order_is_decided_in_this_method": false, "net_moment_μB_per_formula_unit": 5.0, "formation_energy_with_spin_orbit_eV_per_atom": -1.974, "band_gap_with_spin_orbit_eV": 0.43, "dimensions_of_bonding": 3, "is_polar": false, "nearest_neighbours_Å": {"Li–S": 2.6, "Sc–S": 2.6, "Pu–S": 2.73}, "neighbours": {"Li1": "6 S at 2.60 Å [LiS₆ octahedron]", "Li2": "6 S (2 at 2.70 and 4 at 2.72 Å) [LiS₆ octahedron, angles 87 to 93°]", "Sc": "6 S (4 at 2.60 and 2 at 2.62 Å) [ScS₆ octahedron]", "Pu": "6 S at 2.73 Å [PuS₆ octahedron, angles 87 to 93°]", "S1": "3 Sc at 2.62 Å and 3 Li at 2.70 Å", "S2": "3 Li (1 at 2.60 and 2 at 2.72 Å), 2 Sc at 2.60 Å and 1 Pu at 2.73 Å"}, "shortest_distances_of_other_pairs_Å": {"Li–Sc": 3.75, "Li–Pu": 3.75, "Li–Li": 3.78, "Sc–Sc": 3.78, "Sc–Pu": 3.78}, "lowest_mixture_of_other_formulas": [{"formula": "LiScS2", "space_group": "R-3m", "share_of_atoms": 0.75, "formation_energy_eV_per_atom": -2.023, "structure_is_from": "the Materials Project"}, {"formula": "Pu2S3", "space_group": "Pnma", "share_of_atoms": 0.156, "formation_energy_eV_per_atom": -2.167, "structure_is_by_analogy": true}, {"formula": "Li2S", "space_group": "Fm-3m", "share_of_atoms": 0.094, "formation_energy_eV_per_atom": -1.511, "structure_is_from": "the Materials Project"}], "energy_above_that_mixture_meV_per_atom": 21}, "notes_on_the_results": {"notes": ["Through its 6 S, Li1 shares edges with 6 Li and 6 Sc, and corners with 6 Pu. Through its 6 S, Li2 shares edges with 6 Li, 4 Sc and 2 Pu, and corners with 6 Sc. Through its 6 S, Sc shares edges with 6 Li, 4 Sc and 2 Pu, and corners with 6 Li. Through its 6 S, Pu shares edges with 6 Li and 6 Sc, and corners with 6 Li.", "The magnetic order is undecided, since the lowest states are too close to rank with confidence.", "Spin–orbit coupling changes the gap by at most a third, and on average narrows the direct gaps by under a third of the least one, so the bands are taken not to be inverted by it."]}, "run_times": {"relaxation_and_ground_state": ["The learned potential PET-OMat, first guess at the structure, which DFT may not use (16 atoms): 6 s on 4 vCPUs (AMD EPYC).", "r²SCAN single point, 8 runs (16 atoms, spin-polarised): from 19 s (3×3×3 k-mesh) to 50 s (48 k-points, light settings) on 4 vCPUs (Intel Xeon), summing to 4.9 min.", "r²SCAN single point, 9 runs (spin-polarised): from 25 s (32 atoms, 64 k-points, light settings) to 10 min (32 atoms, 75 k-points) on 16 vCPUs, summing to 16 min.", "r²SCAN relaxation, 3 runs (spin-polarised): from 83 s (16 atoms, 5×5×5 k-mesh, 5 steps) to 3.6 min (16 atoms, 72 k-points, 12 steps) on 16 vCPUs (Intel Xeon), summing to 6.9 min.", "r²SCAN single point with band energies, 3 runs (16 atoms, spin-polarised): from 24 s (48 k-points, bands at 16 k-points) to 44 s (5×5×5 k-mesh, bands at 5 k-points) on 16 vCPUs, summing to 1.9 min.", "r²SCAN+SOC single point with band energies, 2 runs (16 atoms, 48 k-points): 2.1 min (bands at 16 k-points) and 6.2 min (with a search for the band edges over many further k-points) on 16 vCPUs (Intel Xeon).", "Together these used 9.1 vCPU-hours."]}}